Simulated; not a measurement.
{"formula": "Ca2Ti2SnO8", "space_group": "C2/m", "property": "band gap", "method": {"name": "HSE06, without phonons or spin–orbit coupling, but for the values that name the coupling", "program": "dft"}, "notes": ["HSE06's band edges were sought on its k-mesh, at points where the ground state's bands lie at or near their edges, and where its own levels pointed to a narrower gap. So a place that symmetry doesn't fix is usually taken from those bands, and is only rough.", "The change that spin–orbit coupling makes to the gap is from HSE06 made self-consistent with it.", "Coordinates of k are in the reciprocal axes of the conventional cell."], "values": {"band_gap_eV": 4.68, "gap_type": "indirect", "valence_top_at": "near k = (0.07, 0.49, 0.1)", "conduction_bottom_at": "zone-boundary point k = (0, 0, 0.5)", "least_direct_gap_eV": 4.83, "least_direct_gap_at": "zone-boundary point k = (0, 0, 0.5)", "band_gap_with_spin_orbit_eV": 4.68, "least_direct_gap_with_spin_orbit_eV": 4.82}, "structure": {"cell": {"a": 11.261, "b": 6.097, "c": 5.239, "beta": 111.3}, "sites": [["Ca", "4i", 0.2757, 0, 0.3326], ["Ti", "4g", 0, 0.269, 0], ["Sn", "2c", 0, 0, 0.5], ["O", "4i", 0.1008, 0, 0.9163], ["O", "4i", 0.3989, 0, 0.0527], ["O", "8j", 0.1064, 0.2267, 0.3835]], "relaxed_in": "r²SCAN", "starting_structure": "a calculated one from the Open Quantum Materials Database"}, "ground_state": {"method": "r²SCAN", "program": "dft", "energy_above_hull_meV_per_atom": 41, "band_gap_eV": 3.45, "band_gap_with_spin_orbit_eV": 3.45, "magnetic_order": "none"}, "notes_on_the_results": {"on_the_method": {"known_error": "In our tests on 35 oxides of early transition metals to which it gave over 4 eV, HSE06's gap was always wider than the measured one, mostly an edge of absorption, by 1.0 eV on average."}}, "run_times": {"this_property": ["HSE06 single point with band energies, 2 runs (13 atoms): 15 s (30 k-points, bands at 1 k-point) and 19 s (32 k-points, bands at 8 k-points) on 16 vCPUs (AMD EPYC).", "HSE06+SOC single point with band energies (13 atoms, 30 k-points, bands at 1 k-point): 1.8 min on 16 vCPUs (AMD EPYC).", "Together these used 38 vCPU-minutes."]}}